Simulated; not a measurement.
{"formula": "Y3Pd3Al8", "space_group": "C2/m", "property": "Bader charges", "method": {"name": "r²SCAN, with Bader's analysis of the density", "program": "our DFT code", "known_error": "In our tests on over 100 crystals, our DFT code's and VASP's mean charges of an element differed by 0.01 e in the median, and by about 0.3 e at most, in perchlorates, where our DFT code's match a calculation with all the electrons."}, "notes": ["Sites are numbered by element in the order of the structure's list, and are given only where an element's atoms differ by 0.05 e or more.", "A Bader charge is not an oxidation state: in a salt it's usually smaller, and in an alloy it also counts how the atoms share the space.", "Our own script averages the atoms' charges, and gives any maximum of the density on a bond between two like atoms of a non-metal or metalloid to those atoms.", "Electrons between the atoms, as in an electride, count as an atom's unless the density has a maximum there."], "structure": {"cell": {"a": 15.664, "b": 4.379, "c": 9.239, "beta": 125.71}, "sites": [["Y", "2a", 0, 0, 0], ["Y", "4i", 0.2874, 0, 0.2943], ["Pd", "2c", 0, 0, 0.5], ["Pd", "4i", 0.3512, 0, 0.9954], ["Al", "4i", 0.1347, 0, 0.4244], ["Al", "4i", 0.1495, 0, 0.8665], ["Al", "4i", 0.3476, 0, 0.7173], ["Al", "4i", 0.4953, 0, 0.3262]], "relaxed_in": "r²SCAN", "starting_structure": "a calculated one from the Alexandria database"}, "values": {"mean_charges_e": {"Y": 1.59, "Pd": -2.79, "Al": 0.45}, "charges_of_unlike_sites_e": {"Y1": 1.68, "Y2": 1.54, "Pd1": -2.68, "Pd2": -2.84, "Al1": -0.16, "Al2": 1.13, "Al3": -0.12, "Al4": 0.94}, "mean_basin_volumes_Å3": {"Y": 15.8, "Pd": 30.2, "Al": 15.0}}, "ground_state": {"method": "r²SCAN", "program": "our DFT code", "energy_above_hull_meV_per_atom": 48, "magnetic_order": "none"}, "run_times": {"this_property": ["Our DFT code, r²SCAN single point with Bader charges (14 atoms, 400 k-points): 18 s on 16 vCPUs (AMD EPYC)."]}}